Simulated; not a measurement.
{"material": "amorphous Bi₄₈Ta₃₅Pb₁₇ oxide", "family": "optical oxide films and glasses", "design": {"base": "Bi", "second": "Pb", "second_percent": 17, "third": "Ta", "third_percent": 35, "fourth": null, "fourth_percent": 0}, "nominal_atomic_percent": {"Bi": 17.36, "O": 63.83, "Pb": 6.15, "Ta": 12.66}, "method": "One cell of this glass, which learned potentials quenched from the melt and DFT then relaxed. One cell's values scatter about the glass's. Springs kept the hot anions from pairing. So fast a quench leaves more disorder than a real glass has, and the composition may really crystallise or unmix. VASP then calculated the cells in r²SCAN+rVV10 at one k-point, without spin. A cell counts as relaxed if no force is over 0.15 eV/Å. A learned potential proposes how the ions follow a strain or a field, and directions in which it slides are pinned. That can leave one cell's modulus a fifth too high. The moduli are Voigt's averages, an upper bound. Neighbours are counted within 1.32 times the cation's usual distance to its three nearest anions, and their means are over the cations. The mean bond length averages each kind of bond's median. The formation energy is from the elements' crystals and molecules, whose runs had their own cutoff and k-meshes, with no correction. The electrons' responses are plain r²SCAN's. The spectrum is of independent electrons on a finer mesh, with the empty bands raised by HSE06's shift. Tauc's line is fitted where α is 30,000 to 200,000 per cm, and no gap is given where it ends well below the cells' lowest transitions. The index is at 633 nm, from ε∞ in a finite field, with that spectrum's dispersion.", "check_against_measurements": {"summary": "Against measurements on dense films and bulk glasses of oxides and oxynitrides, this method's mean error, and its root-mean-square error in a change, were: density 1% low and 5% (45 cases); Young's modulus 18% low and 21% (29 cases); index 1% high and 3% (34 cases); dielectric constant κ 3% low and 37% (76 cases); Tauc gap 13% low and 23% (31 cases, and 1 with no value). Over amorphous materials of all sorts, they were 1% high and 2% for 50 bond lengths, and 1% high and 13% for 53 coordination numbers. No formation energy or thermal conductivity was compared.", "properties": {"density": {"bar": "met", "least_change_taken_as_resolved": "12%"}, "Young's modulus": {"bar": "missed, with an error in a change of 21% (23% among films), against a bar of 11% and 64% for predicting no change", "least_change_taken_as_resolved": "26%"}, "refractive index": {"bar": "missed, with an error in a change of 4.1% among films, against a bar of 3.5% and 19% for predicting no change", "least_change_taken_as_resolved": "7%"}, "dielectric constant κ": {"bar": "missed, with an error in a change of 37% (45% among films), against a bar of 15% and 90% for predicting no change", "least_change_taken_as_resolved": "57%"}, "Tauc gap": {"bar": "missed, with an error in a change of 23%, against a bar of 9% and 39% for predicting no change", "least_change_taken_as_resolved": "26%"}, "mean bond length": {"bar": "missed, with an error in a change of 2.7% among films, against a bar of 2% and 22% for predicting no change", "least_change_taken_as_resolved": "4%"}, "mean coordination number": {"bar": "missed, with an error in a change of 13% (15% among films), against a bar of 10% and 69% for predicting no change", "least_change_taken_as_resolved": "17%"}}}, "atoms_in_the_cell": {"Bi": 18, "O": 64, "Pb": 7, "Ta": 12}, "density_g_per_cm3": 8.243, "youngs_modulus_gpa": 48.835, "mean_coordination": 5.297, "mean_bond_length_angstrom": 2.222, "formation_energy_ev_per_atom": -2.04, "bulk_modulus_gpa": 37.366, "shear_modulus_gpa": 19.044, "failures": [], "structure_from_the_learned_potential": {"cubic_cell_side_angstrom": 12.02, "positions_angstrom": {"Bi": [[10.818, 5.56, 2.411], [11.339, 0.199, 8.378], [8.377, 11.172, 2.802], [7.063, 5.039, 3.78], [1.502, 8.679, 1.174], [10.314, 5.18, 8.724], [0.085, 6.093, 5.651], [4.928, 9.251, 4.011], [4.613, 6.998, 10.558], [11.293, 2.619, 11.732], [1.364, 3.357, 2.547], [7.954, 11.258, 6.827], [1.173, 9.544, 5.682], [5.777, 0.413, 9.205], [1.428, 5.398, 11.65], [4.138, 6.101, 2.236], [6.879, 6.429, 7.013], [11.565, 11.577, 1.443]], "O": [[1.628, 3.25, 0.412], [5.224, 5.756, 8.506], [10.159, 10.391, 8.161], [7.924, 2.867, 5.143], [6.856, 1.118, 7.364], [5.395, 7.906, 6.512], [9.619, 7.092, 0.243], [1.205, 5.581, 1.785], [5.266, 8.631, 9.171], [5.671, 5.431, 5.54], [11.807, 2.421, 9.373], [7.362, 11.847, 4.594], [1.115, 10.589, 2.551], [3.583, 7.297, 0.677], [2.925, 1.233, 4.333], [9.373, 0.983, 7.004], [6.801, 10.455, 11.803], [11.769, 4.587, 4.228], [6.481, 7.22, 11.379], [10.709, 9.179, 5.719], [11.503, 4.638, 11.111], [7.736, 4.545, 9.979], [10.398, 11.594, 3.162], [7.607, 11.155, 9.114], [7.201, 0.991, 10.921], [1.186, 11.44, 6.433], [9.644, 3.679, 7.421], [6.52, 3.166, 0.942], [3.685, 7.497, 3.802], [8.971, 0.084, 0.54], [1.05, 1.126, 2.358], [10.023, 0.34, 10.094], [0.449, 7.506, 11.563], [5.173, 2.525, 9.441], [11.41, 9.417, 0.809], [2.496, 3.856, 9.805], [6.884, 3.784, 7.643], [1.825, 2.399, 7.156], [10.492, 7.771, 9.472], [2.3, 0.993, 10.164], [0.58, 10.956, 9.716], [4.337, 11.585, 11.13], [11.345, 3.35, 1.914], [3.074, 8.803, 6.533], [6.195, 6.623, 2.432], [0.331, 4.879, 7.907], [2.235, 10.052, 11.806], [9.367, 9.684, 11.118], [3.302, 10.543, 8.713], [0.392, 8.617, 7.505], [6.282, 0.482, 1.503], [5.174, 4.847, 11.036], [8.644, 8.393, 6.863], [8.065, 6.491, 4.97], [8.447, 9.119, 3.877], [9.077, 4.518, 3.076], [9.153, 2.947, 0.067], [3.268, 10.5, 4.121], [8.255, 1.612, 2.586], [10.431, 6.54, 6.906], [5.61, 10.705, 6.972], [5.146, 9.654, 1.873], [10.782, 7.076, 4.165], [3.708, 0.062, 1.703]], "Pb": [[6.283, 1.602, 3.842], [9.997, 2.489, 3.844], [7.364, 8.428, 0.917], [3.619, 2.423, 11.382], [3.059, 0.645, 6.503], [3.718, 6.44, 5.998], [7.587, 5.136, 0.121]], "Ta": [[1.21, 3.326, 8.596], [5.28, 11.159, 0.684], [4.534, 9.395, 7.676], [10.556, 8.651, 7.711], [8.585, 11.396, 10.775], [7.749, 1.826, 0.654], [5.988, 4.224, 9.385], [9.301, 8.033, 5.045], [8.188, 2.561, 6.945], [10.658, 8.259, 11.38], [2.345, 11.161, 10.237], [2.482, 11.98, 3.047]]}}, "structure_relaxed_by_dft": {"cubic_cell_side_angstrom": 11.92, "positions_angstrom": {"Bi": [[10.79, 5.511, 2.36], [11.216, 0.214, 8.214], [8.318, 11.21, 2.738], [6.979, 5.027, 3.705], [1.479, 8.548, 1.29], [10.171, 5.186, 8.749], [0.099, 6.04, 5.638], [4.994, 8.848, 3.949], [4.525, 7.079, 10.508], [11.179, 2.565, 11.583], [1.398, 3.274, 2.547], [7.857, 11.137, 6.737], [1.245, 9.378, 5.604], [5.684, 0.409, 9.113], [1.485, 5.342, 11.496], [3.987, 5.983, 2.203], [6.876, 6.431, 6.925], [11.562, 11.49, 1.524]], "O": [[1.567, 3.181, 0.368], [4.949, 5.671, 8.215], [10.005, 10.312, 8.082], [7.823, 2.956, 5.075], [6.775, 1.124, 7.294], [5.38, 7.822, 6.24], [9.539, 6.992, 0.271], [1.413, 5.525, 1.777], [5.503, 8.377, 8.877], [5.674, 5.281, 5.476], [11.721, 2.369, 9.246], [7.27, 11.818, 4.54], [1.107, 10.434, 2.715], [3.467, 7.241, 0.641], [3.128, 1.168, 4.385], [9.291, 0.972, 6.876], [6.847, 10.406, 11.753], [11.767, 4.522, 4.17], [6.359, 7.243, 11.411], [10.654, 9.114, 5.669], [11.425, 4.604, 10.935], [7.535, 4.792, 9.817], [10.326, 11.679, 3.205], [7.498, 11.048, 9.034], [7.105, 1.014, 10.806], [1.268, 11.325, 6.285], [9.546, 3.65, 7.423], [6.396, 3.219, 0.845], [3.443, 7.34, 3.745], [8.948, 0.199, 0.502], [1.113, 1.053, 2.504], [9.919, 0.421, 9.935], [0.471, 7.423, 11.491], [5.105, 2.545, 9.404], [11.28, 9.281, 0.935], [2.479, 3.809, 9.683], [6.793, 3.756, 7.587], [1.802, 2.441, 6.995], [10.386, 7.676, 9.422], [2.331, 0.928, 10.059], [0.554, 10.83, 9.576], [4.314, 11.395, 11.035], [11.272, 3.28, 1.888], [3.024, 8.505, 6.597], [5.989, 6.822, 2.653], [0.303, 4.903, 7.842], [2.112, 10.017, 11.814], [9.382, 9.66, 11.011], [3.327, 10.234, 8.748], [0.39, 8.531, 7.483], [6.244, 0.526, 1.505], [4.943, 4.949, 10.859], [8.527, 8.363, 6.772], [8.003, 6.448, 4.938], [8.362, 9.095, 3.812], [9.038, 4.553, 3.014], [9.041, 3.031, 11.884], [3.313, 10.262, 4.177], [8.176, 1.698, 2.534], [10.295, 6.521, 6.864], [5.507, 10.615, 6.849], [5.153, 9.51, 1.794], [10.705, 7.006, 4.105], [3.708, 11.894, 1.759]], "Pb": [[6.134, 1.636, 3.8], [9.952, 2.473, 3.843], [7.305, 8.393, 1.059], [3.594, 2.388, 11.307], [3.104, 0.645, 6.564], [3.694, 6.127, 6.107], [7.552, 5.194, 0.082]], "Ta": [[1.185, 3.326, 8.463], [5.264, 11.054, 0.694], [4.541, 9.219, 7.565], [10.465, 8.566, 7.662], [8.524, 11.327, 10.668], [7.656, 1.891, 0.611], [5.799, 4.284, 9.22], [9.24, 8.004, 4.965], [8.105, 2.558, 6.864], [10.591, 8.186, 11.34], [2.297, 10.988, 10.177], [2.566, 11.768, 3.179]]}}, "run_times": ["melt and quench on the learned potential PET-MAD-S 1.6 (with VASP's single points, to correct its pressure), 6 runs (99 to 101 atoms): 8,167 to 8,863 s each on 4 vCPUs (AMD EPYC).", "r²SCAN+rVV10 relaxation in VASP, 6 runs (99 to 101 atoms): 883 to 2,313 s each on 16 vCPUs (AMD EPYC, Intel Xeon).", "r²SCAN response to a field in VASP, 4 runs (99 to 100 atoms): 1,811 to 4,939 s each on 16 vCPUs (AMD EPYC, Intel Xeon).", "r²SCAN response to a field in VASP (again, by damped steps, as the Born charges had missed their sum rule), with no result, 3 runs: 4,899 to 6,204 s each on 16 vCPUs (AMD EPYC).", "r²SCAN+rVV10 elastic constants in VASP, 4 runs (99 to 101 atoms): 1,313 to 1,433 s each on 16 vCPUs (AMD EPYC, Intel Xeon).", "HSE06 levels in VASP, 4 runs (99 to 100 atoms): 308 to 405 s each on 16 vCPUs (AMD EPYC, Intel Xeon).", "r²SCAN optical spectrum in VASP, 4 runs (99 to 100 atoms): 685 to 1,310 s each on 16 vCPUs (AMD EPYC, Intel Xeon).", "r²SCAN+rVV10 force constants in VASP, 3 runs (99 to 100 atoms): 714 to 992 s each on 16 vCPUs (AMD EPYC, Intel Xeon).", "r²SCAN response to a field in VASP (again, by damped steps, as the Born charges had missed their sum rule) (100 atoms): 4,082 s on 16 vCPUs (AMD EPYC).", "r²SCAN+rVV10 elastic constants in VASP, with no result, 2 runs: 1,271 to 1,558 s each on 16 vCPUs (AMD EPYC)."]}